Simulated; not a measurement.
{"material": "amorphous As₃₃Te₆₇", "nominal_atomic_percent": {"As": 33.0, "Te": 67.0}, "how_its_cells_were_made": "A learned potential (a NEP) cooled 6 melts of about 100 atoms (starting temperature 1200 K) at 0.7 K/ps, under 0.3 GPa, and another, PET-MAD, annealed them. VASP, in r²SCAN+rVV10 without spin, then relaxed each glass's atoms and volume at 0 K. The melts were cooled under a load, which was chosen to bring six trial glasses near their measured densities. So fast a quench leaves more disorder than a real glass has, and the composition may really crystallise or unmix.", "cell": "Number 5 of 6. One cell's values scatter about the glass's.", "atoms_in_the_cell": {"As": 32, "Te": 65}, "structure": {"method": "A learned potential's quench, last relaxed in r²SCAN+rVV10 by our DFT code.", "cubic_cell_side_angstrom": 14.787, "positions_angstrom": {"As": [[12.5, 5.82, 4.53], [8.91, 7.76, 2.56], [10.3, 13.68, 12.37], [4.96, 13.9, 8.76], [8.68, 2.86, 7.83], [12.0, 8.23, 4.29], [11.95, 5.47, 2.11], [5.53, 14.78, 3.58], [14.44, 14.31, 8.67], [12.49, 14.33, 10.23], [9.03, 14.5, 10.37], [8.3, 11.83, 7.74], [4.54, 5.13, 3.65], [6.69, 14.07, 1.46], [11.27, 0.73, 13.73], [10.76, 0.54, 8.81], [11.34, 7.84, 1.89], [3.21, 8.38, 3.08], [2.54, 6.35, 4.34], [3.54, 0.82, 2.35], [5.67, 8.05, 2.94], [1.14, 5.19, 12.99], [9.32, 6.44, 9.55], [11.59, 14.2, 2.93], [0.01, 0.24, 2.86], [14.35, 5.35, 11.06], [8.1, 13.04, 13.43], [0.92, 1.16, 10.0], [2.46, 1.71, 8.12], [10.18, 5.59, 5.44], [0.72, 4.17, 2.4], [9.55, 12.15, 9.87]], "Te": [[4.98, 10.5, 8.57], [14.36, 6.28, 1.23], [1.7, 4.23, 7.83], [2.6, 7.87, 10.36], [11.48, 8.19, 11.87], [7.99, 11.05, 11.71], [2.59, 14.21, 11.11], [8.87, 7.09, 13.67], [5.72, 8.3, 10.22], [9.75, 10.66, 0.16], [5.92, 10.52, 1.98], [1.63, 9.93, 14.39], [8.14, 12.41, 3.45], [8.55, 2.56, 14.11], [6.02, 3.59, 14.39], [12.85, 1.95, 3.28], [4.94, 0.64, 14.39], [3.24, 4.22, 1.54], [13.73, 10.78, 1.73], [10.43, 3.03, 5.84], [6.7, 6.22, 0.47], [13.52, 13.36, 4.6], [2.03, 11.89, 3.75], [3.82, 11.21, 13.13], [12.24, 5.46, 12.52], [14.67, 8.06, 11.29], [8.29, 8.78, 8.95], [12.9, 1.6, 11.83], [8.95, 8.89, 4.99], [14.45, 9.16, 3.94], [4.79, 3.33, 5.54], [12.3, 7.46, 7.56], [11.99, 10.64, 13.15], [7.21, 14.16, 7.22], [6.23, 14.43, 12.14], [13.62, 1.16, 6.78], [0.69, 10.37, 6.94], [8.7, 5.26, 3.27], [3.45, 5.66, 11.96], [8.77, 0.95, 1.56], [4.76, 1.74, 9.36], [5.86, 9.69, 14.07], [7.58, 5.21, 7.98], [6.15, 8.71, 5.49], [9.58, 14.34, 4.95], [10.75, 12.09, 6.67], [2.22, 10.78, 9.33], [11.48, 9.86, 8.62], [12.89, 13.88, 0.24], [14.69, 2.37, 0.56], [3.18, 13.89, 6.76], [4.35, 11.75, 5.24], [13.79, 3.6, 8.34], [10.47, 2.96, 9.83], [3.5, 7.3, 6.56], [1.87, 1.36, 4.33], [6.79, 2.29, 3.86], [2.82, 7.63, 0.57], [10.98, 11.26, 2.59], [14.25, 11.13, 10.94], [7.73, 5.72, 11.5], [1.85, 2.7, 13.33], [0.46, 7.65, 7.1], [0.56, 13.07, 12.67], [2.87, 13.24, 1.45]]}}, "density": {"method": "The volume that VASP's r²SCAN+rVV10 gave after the learned potential's quench.", "known_error": "It was about 4% under the measured density in 32 chalcogenide glasses and films.", "g_per_cm3": 5.49}, "thermal_conductivity": {"method": "Calculated by the harmonic theory of Allen and Feldman, in r²SCAN+rVV10 without spin, by our plane-wave PAW DFT code. That relaxed the cell's atoms again at its volume, to 0.003 eV/Å, and found its force constants by perturbation theory, at 300 eV and Γ. They were interpolated to 4×4×4 wavevectors. The long-ranged forces of the Born charges are left out in this cell, where the filled and empty levels at that k-point, which may be a defect's, lie within 0.5 eV, and the levels there are smeared by 0.05 eV. A mode's diffusivity sums its couplings to the others by the heat flux, and we gave that sum's delta function a Gaussian's standard deviation of 0.28 meV, which is four spacings of the lower half of the modes. The modes have Bose–Einstein statistics, and the structure is frozen at every temperature. Anharmonicity, the long free paths of sound waves, any electrons' heat and a film's interfaces are left out.", "known_error": "It usually reads low, and it failed its check on changes. For about 35 chalcogenide glasses and films at room temperature, it gave a median of about 0.75 of the measured value, and 0.6 to 1.15 for eight in ten. Most bulk selenides read about 0.7, as did Ge₂Sb₂Te₅, the best-measured film, while one laboratory's films and two Te-rich glasses mostly read high. It followed the changes among bulk Ge–Ga–Se glasses, but among like tellurides it did worse than assuming none. Other temperatures are unchecked, and many such glasses soften or crystallise below 600 K.", "cautions": ["Some of these results are doubtful; see the notes after them."], "at_300_k_w_per_m_k": 0.145, "along_x_y_and_z_at_300_k_w_per_m_k": [0.17, 0.133, 0.13], "by_temperature_w_per_m_k": {"100 K": 0.137, "150 K": 0.142, "200 K": 0.143, "250 K": 0.144, "300 K": 0.145, "400 K": 0.145, "500 K": 0.145, "600 K": 0.145}, "notes_on_the_results": {"cautions": ["In this cell, some interpolated modes away from Γ are imaginary, and are left out."]}}, "run_times": ["r²SCAN+rVV10 relaxation, perturbation theory and Allen–Feldman sums in our DFT code (97 atoms): 981 s on 16 vCPUs (AMD EPYC)."]}